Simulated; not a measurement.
{"formula": "AlTi3N4", "space_group": "Pm-3m", "property": "core-level shift in X-ray photoemission", "of": {"line": "N 1s", "reference": "TiN, in space group 225"}, "method": {"name": "r²SCAN without spin–orbit coupling, with a core electron lifted to the Fermi level on one atom in a supercell of 64 atoms, and the valence electrons relaxed (ΔSCF). Our own script subtracts the reference crystal's result", "program": "VASP 6.6.1", "known_error": "In our tests on 43 lines of metals it missed the measured shifts by 0.3 eV on average, and Pd's and Pt's in intermetallics were about 0.6 too high."}, "notes": ["The sites of N are numbered as the structure lists them, and a value without a site is the mean over its atoms.", "A positive shift is a higher binding energy than the reference's. The initial-state part is from the level's depth in the ground state, and the screening part is positive where the hole is screened less well than in the reference. Satellites, vibrations and surfaces are left out.", "The level's depth is from the crystal's own cell, and the screening part from two runs of the supercell with the same settings, with the hole and without. There the hole's atom is a species of its own, and the others may have softer PAW files.", "The reference was calculated at its measured structure."], "values": {"binding_energy_from_the_fermi_level_eV": 397.47, "binding_energy_shift_eV": 0.3, "initial_state_part_eV": 0.13, "screening_part_eV": 0.16, "binding_energy_from_the_fermi_level_by_site_eV": {"N1": 397.25, "N2": 397.54}, "binding_energy_shift_by_site_eV": {"N1": 0.08, "N2": 0.37}, "initial_state_part_by_site_eV": {"N1": 0.1, "N2": 0.15}, "screening_part_by_site_eV": {"N1": -0.02, "N2": 0.23}, "counted_from": "the Fermi level", "reference_counted_from": "the Fermi level"}, "structure": {"cell": {"a": 4.201}, "sites": [["Al", "1a", 0, 0, 0], ["Ti", "3c", 0, 0.5, 0.5], ["N", "1b", 0.5, 0.5, 0.5], ["N", "3d", 0.5, 0, 0]], "relaxed_in": "r²SCAN", "starting_structure": "an ordered model of a disordered alloy, made by putting other elements into a structure from the Materials Project or the Crystallography Open Database and relaxing it with the learned potential PET-OMat"}, "ground_state": {"method": "r²SCAN", "program": "our DFT code", "energy_above_hull_meV_per_atom": 169, "magnetic_order": "none"}, "run_times": {"this_property": ["VASP, r²SCAN ground state with its core levels, 2 runs: 27 s (8 atoms, 1,372 k-points) and 46 s (2 atoms, 22×22×22 k-mesh) on 16 vCPUs.", "VASP, r²SCAN ΔSCF core-level binding energy from a ground state and a core-hole run, 3 runs: from 4.5 min to 11 min (both of those: 64 atoms, 54 k-points) on 16 vCPUs, summing to 22 min.", "Together these used 6.2 vCPU-hours.", "Its runs, timed or not, include those on its reference."]}}